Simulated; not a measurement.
{"formula": "Ca3C3Se", "space_group": "Cmmm", "property": "electric field gradients and quadrupole couplings", "method": {"name": "r²SCAN", "program": "dft", "known_error": "In our tests on 74 crystals, 83 quadrupole couplings of various elements lay typically 10% from the measured ones, and within 25% four times in five, though small ones can be far off."}, "notes": ["The gradients are for atoms at rest. Vzz is the tensor's principal value of largest size. A coupling is the size of eQVzz/h, for the isotope's tabulated quadrupole moment Q (Stone, IAEA, INDC(NDS)-0833, 2021). A site's number counts its element's sites in the structure's order."], "caution": "The crystal's structure or ground state is in some doubt; see the notes after the results.", "values": {"sites": {"Ca1": {"Vzz_1e21_V_per_m2": 3.74, "asymmetry": 0.56, "Vzz_axis": "along b", "isotope": "43Ca", "quadrupole_coupling_size_MHz": 3.69, "highest_NQR_line_MHz": 0.764}, "Ca2": {"Vzz_1e21_V_per_m2": 2.92, "asymmetry": 0.44, "Vzz_axis": "along c", "isotope": "43Ca", "quadrupole_coupling_size_MHz": 2.88, "highest_NQR_line_MHz": 0.606}, "C1": {"Vzz_1e21_V_per_m2": -4.3, "asymmetry": 0.33}, "C2": {"Vzz_1e21_V_per_m2": -1.93, "asymmetry": 0.62}, "Se": {"Vzz_1e21_V_per_m2": -6.9, "asymmetry": 0.15}}}, "structure": {"cell": {"a": 5.548, "b": 10.838, "c": 4.898}, "sites": [["Ca", "2a", 0, 0, 0], ["Ca", "4j", 0, 0.343, 0.5], ["C", "2d", 0, 0, 0.5], ["C", "4j", 0, 0.1222, 0.5], ["Se", "2b", 0.5, 0, 0]], "relaxed_in": "r²SCAN", "starting_structure": "a calculated one from the Open Quantum Materials Database"}, "ground_state": {"method": "r²SCAN", "program": "dft", "energy_above_hull_meV_per_atom": 132, "magnetic_order": "none"}, "notes_on_the_results": {"notes": ["The remaining notes are on the crystal's structure and ground state.", "Another structure of this formula, one from OQMD in space group P-6m2, lies 38 meV per atom below the crystal.", "At its size, the gap in r²SCAN is typically 20 to 40% too narrow, by our tests, and can be under half the real one."]}, "run_times": {"this_property": ["r²SCAN single point with electric field gradients (7 atoms, 256 k-points): 12 s on 4 vCPUs (Intel Xeon)."]}}